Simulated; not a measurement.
{"step": "RuCp2* → Ru(Cp)* + (Cp)*", "covered_by": "CO*, 15 in the cell, or 8.9 a nm²", "abbreviations": {"Cp": "cyclopentadienyl, C5H5"}, "face": "Ru(10-15)", "about": "Part of a network of reactions for the thermal atomic layer deposition of Ru on itself. The slab was cut from the crystal at rev-vdW-DF2's lattice (a = 2.711, c = 4.276 Å), and is 7.2 Å thick, with its lowest 50% of atoms held. It has narrow (0001) terraces, between steps of both close-packed sorts. In rev-vdW-DF2's tests of this slab with Cl, CO and an adatom, a finer k-mesh than the energies' moved an energy of adsorption by up to 0.01 eV (0.6%), a wider cell (where the site was the same) by 0.01 eV (0.6%), and more held layers by 0.13 eV (7.0%), where the percentages are of those energies' mean size.", "method": "Plane-wave PAW DFT in our DFT code. rev-vdW-DF2 made the structures and vibrations, from starts that learned potentials proposed, and r²SCAN+rVV10, optB88-vdW and RPBE are single points on those structures. optB88-vdW is close kin to rev-vdW-DF2, so their agreement shows little. RPBE has no dispersion, so it binds large fragments too weakly, to the slab and to each other. A star marks what is adsorbed. Energies are electronic, with no zero-point energy unless they say so. PET-MAD ran with D3 dispersion. The slab is Ru100, with its lowest 50 atoms held, in a cell of 1.69 nm² by 22.5 Å, with a dipole correction. Its k-mesh is 2×2 shifted for structures and 2×2 shifted for energies, which are extrapolated from a Gaussian smearing of 0.2 eV. Each energy had a search for lower electronic states. rev-vdW-DF2's also tested for a magnet, and the other methods have spin only where it found one. In a bond or a structure the slab's atoms are marked (s) and the layer's (l), and z is from the slab's highest atom under the layer alone. Atoms count as bonded within 1.22 times the sum of their covalent radii plus 0.1 Å, and hollows of different stacking aren't told apart. Wavenumbers are with the slab held still, so by the reduced mass the stretch of a bond to one of its atoms is too low, by up to about half where that atom is much the lighter. The layer is held still too, so the stretch of a heavy atom's bond to one of its light atoms can be several times too low. The layer's copies are spectators, and whatever the equation names is added to them. Every structure has that same count, which stay whole on the slab but are arranged anew, and its energy is taken against the layer alone, as its own search arranged it, which needn't be the lowest way. What is added can squeeze the spectators into the rest of a small cell, which can cost more than on a wide face at this coverage. Only a metal atom that is added, bare or in a complex, may bond to spectators, and not if one of its ligands is their like. Any other bond to one counts as another species, and so as another step. Whether such a layer would form, or last at a process's temperature, isn't tested here. Each reactant and product is at its lowest found, in a cell of its own with the whole layer. But RuCp2* was sought by landing the free molecule, so a lower form may lie behind a barrier. A path may pass through such a form, and the values still count from the given one.", "the_layer_alone_in_rev-vdW-DF2": {"copies_by_their_bonds": {"C to 2 Ru": 7, "C to 1 Ru": 3, "C to 3 Ru": 3, "C to 4 Ru; O to 1 Ru": 1, "C to 3 Ru; O to 1 Ru": 1}}, "search": "The learned potential PET-MAD began 32 scans, tried tops in 112 further arrangements of the spectators, and refined the lowest. Another search began from a low pose of RuCp2* that DFT had relaxed. DFT tried only the lowest few paths, and a lower one may exist. Moves between sites, of the spectators too, are taken to be faster than the step.", "known_errors": ["Against 15 barriers of small molecules on Ru, Rh, Ir and NiAl, derived from measurements (three are those of functionals that match molecular beams, one of them RPBE), the mean absolute error was 0.41 eV (46% of the mean size) in rev-vdW-DF2, 0.50 (55%) in r²SCAN+rVV10, 0.35 (39%) in optB88-vdW and 0.16 (18%) in RPBE. On average rev-vdW-DF2 put the 7 from the gas 0.56 eV (77%) too low, the 5 splittings on the surface 0.29 eV (31%) too low and the 3 recombinations 0.28 eV (22%) too high. In rev-vdW-DF2, 29 differences between them of over 0.2 eV (0.87 on average) were 58% off, and 86% had the right sign. So rev-vdW-DF2 missed our pass mark (0.2 eV and 25%, with differences under 50% off and 85% right in sign). RPBE met it. Trends between faces are barely tested. No measured case had a halogen, a precursor or a large ligand, or was on Mo or a silicide.", "In all 26 whole reactions that were checked against tabulated enthalpies (of metal halides, carbonyls and RuO₄), all four methods put the way from the gaseous precursor to the film too far uphill, by a mean 1.6 to 1.9 eV a molecule (47% to 57% of the mean size). Their spread doesn't show this error, and how it's shared among the steps is unknown.", "That check is of clean faces. Among spectators only two values were checked, water's binding among O on Ru and CO's barrier to burning among O on Rh (with 0.44 of a layer, against the measured 0.5), and the mean absolute error was 0.18 eV (20% of the mean size) in rev-vdW-DF2, 0.33 (37%) in r²SCAN+rVV10, 0.18 (21%) in optB88-vdW and 0.27 (30%) in RPBE. These are too few for a pass.", "A lower arrangement may exist. A fragment that is no step's reactant has seldom had such a start.", "Of 161 random states and tops on covered faces, a search twice as long from another seed found one lower by over 0.1 eV for 29 (18%), by 1.12 eV at most, and only a higher one for 25. It found one for 1 of the 2 that had none.", "In 14 random cases with no spin in the narrower cells, VASP's r²SCAN+rVV10 gave the saddles' heights over their two ends within 0.008 eV of this program's on average (1.0% of their mean size), and 0.04 eV at worst."], "outcome": "The top is a saddle that was converged on DFT's forces, with a negative curvature along its mode. DFT relaxations from its two sides gave the structures before and after it. Those could stop at 0.05 eV/Å, so either may be a shelf and no true minimum.", "top_above_the_reactants_eV": {"covered": {"rev-vdW-DF2": 1.1, "r²SCAN+rVV10": 1.02, "optB88-vdW": 1.02, "RPBE": 1.07, "range": "0.08 eV, 8% of their mean size (0.08 eV without RPBE)"}, "clean": {"rev-vdW-DF2": 0.09, "r²SCAN+rVV10": 0.02, "optB88-vdW": 0.21, "RPBE": 0.13}}, "top_above_the_free_molecule_eV": {"covered": {"r²SCAN+rVV10": -1.31, "optB88-vdW": -0.6, "RPBE": 3.91, "signs": "differ, but only by RPBE's"}, "clean": {"rev-vdW-DF2": -3.32, "r²SCAN+rVV10": -3.77, "optB88-vdW": -3.08, "RPBE": -0.46}}, "rise_of_the_top_from_the_clean_face_eV": {"r²SCAN+rVV10": 2.46, "optB88-vdW": 2.48, "RPBE": 4.38, "signs": "agree"}, "rates": {"about": "By transition-state theory, at kT/h over the highest in free energy of the top and the two sides, with no tunnelling, diffusion or count of equivalent paths. Where two fragments meet, a constant is per site, and is to be multiplied by both coverages. The adsorbate's atoms vibrate harmonically on a rigid slab, with imaginary modes and those under 50 cm⁻¹ raised to that, which understates the entropy of what is loosely bound. They leave out the layer's own vibrations and the entropy of its arrangements. The products apart have no energy here, so no rise to them is counted.", "°C": [200, 300, 400], "forward": {"rev-vdW-DF2_zero_point_change_to_the_top_eV": 0.05, "rev-vdW-DF2_prefactor_over_the_top_at_300_°C_per_s": "2.9e+12", "log10_rate_constant_per_s": {"rev-vdW-DF2": [0.2, 2.3, 3.8], "r²SCAN+rVV10": [1.0, 3.0, 4.4], "optB88-vdW": [1.0, 3.0, 4.4], "RPBE": [0.5, 2.6, 4.1], "range": [0.8, 0.7, 0.6], "range_without_RPBE": [0.8, 0.7, 0.6]}}, "from_the_gas": {"about": "Of an ideal gas that is trapped at every collision, and then either leaves or takes this step, on 15 sites a nm². It assumes a free way to where the path begins, which may be a ready hole in the layer, so the real chance may be orders of magnitude lower.", "collisions_per_site_and_s_at_10_Pa": [5300.0, 4800.0, 4500.0], "log10_chance_per_collision_if_the_way_in_is_free": {"rev-vdW-DF2": [0.0, -0.2, -0.7], "r²SCAN+rVV10": [0.0, 0.0, 0.0], "optB88-vdW": [-0.3, -1.0, -1.6], "RPBE": [-48.1, -40.7, -35.4], "range": [48.1, 40.7, 35.4], "range_without_RPBE": [0.3, 1.0, 1.6]}}}, "in_rev-vdW-DF2": {"apart": {"RuCp2*": "Ru to 5 Ru; C to 1 Ru (×7)"}, "along_the_path": {"before": {"eV_against_the_top_on_the_structures_mesh": -1.08, "parting_Ru1–C20_Å": 2.25, "bonded": "Ru to 5 Ru; C to 1 Ru (×7)"}, "top": {"eV_against_the_top_on_the_structures_mesh": 0.0, "parting_Ru1–C20_Å": 3.1, "bonded": "Ru to 4 Ru; C to 1 Ru (×9); Ru to a spectator's C; Ru to a spectator's O"}, "after": {"eV_against_the_top_on_the_structures_mesh": -0.76, "parting_Ru1–C20_Å": 4.21, "bonded": "Ru to 5 Ru; C to 1 Ru (×9); Ru to a spectator's C"}}, "at_the_top": {"bonds_to_the_slab_Å": {"Ru1–Ru(s)": [2.26, 2.61, 2.82, 2.98], "C4–Ru(s)": [2.51], "C6–Ru(s)": [2.23], "C8–Ru(s)": [2.3], "C10–Ru(s)": [2.37], "C12–Ru(s)": [2.3], "C14–Ru(s)": [2.33], "C16–Ru(s)": [2.37], "C18–Ru(s)": [2.33], "C20–Ru(s)": [2.28]}, "own_bonds_Å": {"Ru1–C2": 2.14, "C2–C4": 1.48, "C4–C6": 1.41, "C6–C8": 1.47, "C2–C10": 1.46, "C8–C10": 1.42, "C12–C14": 1.43, "C14–C16": 1.42, "C16–C18": 1.44, "C12–C20": 1.43, "C18–C20": 1.43}, "bader_charge_e": 0.39, "bader_charges_e": {"Ru1": 0.39, "C2": -0.14, "C4": -0.1, "C6": -0.12, "C8": -0.08, "C10": -0.1, "C12": -0.12, "C14": -0.07, "C16": -0.1, "C18": -0.13, "C20": -0.1}, "work_function_eV": {"the_layer_alone": 6.63, "with_it": 5.54}, "wavenumbers_cm-1": "70 102 114 129 138 163 204 215 240 248 258 260 277 282 340 533 543 580 596 769 784 784 787 797 797 802 836 842 845 897 907 925 942 952 989 1005 1011 1025 1045 1059 1068 1099 1104 1235 1240 1263 1322 1330 1348 1368 1397 1398 1400 2955 3087 3114 3122 3128 3142 3143 3161 3163 3221", "to_the_nearest_spectators_Å": ["Ru1–C(l) 2.18", "Ru1–O(l) 2.22", "H5–O(l) 2.12", "H17–O(l) 2.13"], "structure_Å": "Ru1 0.00 0.00 0.69; C2 -1.40 -0.63 2.18; H3 -0.80 -0.32 3.05; C4 -2.65 0.14 2.00; H5 -2.69 1.22 2.17; C6 -3.76 -0.74 2.05; H7 -4.77 -0.48 2.36; C8 -3.23 -2.10 2.17; H9 -3.84 -2.92 2.54; C10 -1.81 -2.03 2.20; H11 -1.16 -2.81 2.59; C12 2.82 -0.26 2.26; H13 2.27 0.64 2.54; C14 4.24 -0.38 2.28; H15 4.95 0.41 2.51; C16 4.58 -1.75 2.15; H17 5.59 -2.14 2.29; C18 3.37 -2.50 2.01; H19 3.25 -3.59 2.05; C20 2.28 -1.57 2.08; H21 1.23 -1.85 2.09; Ru(s) 1.44 -0.65 -1.64; Ru(s) 0.10 1.75 -1.72; Ru(s) -1.30 -0.54 -1.09; Ru(s) 2.14 1.29 -0.08; Ru(s) -3.79 -0.40 -0.16; Ru(s) -2.56 -2.77 0.07; Ru(s) 3.46 -1.05 0.20; C(l) 0.51 2.08 1.09; O(l) 0.09 1.65 2.17; O(l) -2.64 3.29 1.76; O(l) 6.47 -4.08 2.40"}}, "notes": ["In RPBE the reactant lies above the free molecule at this structure, so barriers and rates from that state mean little there."], "doubts": ["The barrier to getting through the layer from the gas has no estimate here, and may be what limits this step.", "Some of these results are doubtful; see the notes after them."], "notes_on_the_results": {"doubts": ["RuCp2* has a ring that lies on the surface, and holds its Ru by only one carbon, so it's well on the way to splitting.", "In rev-vdW-DF2 1 of 2 starts of RuCp2* on the clean face didn't stay as they were. The lowest of those became Ru(Cp)* + (Cp)*, 1.53 eV below the given state, which may be short-lived.", "On a rigid slab the saddle has no imaginary mode, so its lowest one is left out of the rates."]}, "run_times": ["a search for a fragment's layers with the learned potential PET-MAD (170 atoms): 7,143 s on 16 vCPUs (AMD EPYC).", "anneals by molecular dynamics, and relaxations with a learned potential, and not DFT (130 atoms): 87 s on one shared H100.", "relaxations with a learned potential, and not DFT (130 atoms): 2 s on one shared H100.", "rev-vdW-DF2 relaxation of a slab in our DFT code, 4 runs (130 atoms): 490 to 1,223 s each on 16 vCPUs (Intel Xeon).", "rev-vdW-DF2 single point on a slab in our DFT code, with a search for lower electronic states, 4 runs (130 to 151 atoms): 110 to 1,513 s each on 16 vCPUs (AMD EPYC, Intel Xeon).", "a search for a fragment's poses with the learned potential PET-MAD (121 atoms): 1,152 s on 16 vCPUs (AMD EPYC).", "a search for a step's saddles with the learned potential PET-MAD, 3 runs (121 to 151 atoms): 3,093 to 5,044 s each on 16 vCPUs (Intel Xeon).", "a search for a fragment's poses among spectators with the learned potential PET-MAD (151 atoms): 1,922 s on 16 vCPUs (AMD EPYC).", "rev-vdW-DF2 search for a saddle and its ends in our DFT code, with the learned potential PET-MAD choosing the steps, 5 runs (151 atoms): 1,009 to 8,307 s each on 16 vCPUs (AMD EPYC, Intel Xeon).", "r²SCAN+rVV10 single point on a slab in our DFT code, with a search for lower electronic states, 2 runs (130 to 151 atoms): 303 to 409 s each on 16 vCPUs (AMD EPYC, Intel Xeon).", "optB88-vdW single point on a slab in our DFT code, with a search for lower electronic states, 2 runs (130 to 151 atoms): 88 to 265 s each on 16 vCPUs (Intel Xeon).", "RPBE single point on a slab in our DFT code, with a search for lower electronic states, 2 runs (130 to 151 atoms): 62 to 142 s each on 16 vCPUs (AMD EPYC, Intel Xeon).", "rev-vdW-DF2 force constants of an adsorbate by finite differences in our DFT code, 4 runs (151 atoms): 1,613 to 2,298 s each on 16 vCPUs (Intel Xeon)."]}